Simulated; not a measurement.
{"formula": "YRh2Ge2", "space_group": "I4/mmm", "property": "surface energy and work function", "of": {"face": "(1 0 1)", "terminations": ["Y, with Rh at 0.95 Å beneath it as cut", "Rh, with Ge at 0.49 Å beneath it as cut"]}, "method": {"name": "r²SCAN on a slab", "program": "dft", "known_error": "In our r²SCAN tests, work functions were 0.2 eV too low on average and up to 0.7 (37 faces of 16 crystals), and five elements' mean surface energies within 21% of measurement; compounds' are untested."}, "notes": ["The surface stress is rough: in our test on one face of a metal, it went from 0.8 to 1.9 N/m with the mesh and the thickness.", "The cut breaks 17.6 Y–Ge (3.17 Å), 17.6 Y–Rh (3.29 Å), 8.8 Rh–Ge (2.44 Å) and 8.8 Rh–Rh (2.91 Å) bonds per nm², for the two new faces together.", "The slab's two sides differ, so its energy and stress are their means, and any pair of numbers is in the order of the terminations.", "The slab is bare and stoichiometric. A learned potential (PET-OMat) chose its cut and starting positions, from which r²SCAN relaxed it, with its middle held. A reconstruction may have been missed, and no other thickness was tried."], "structure": {"cell": {"a": 4.109, "c": 10.304}, "sites": [["Y", "2a", 0, 0, 0], ["Rh", "4d", 0, 0.5, 0.25], ["Ge", "4e", 0, 0, 0.3779]], "relaxed_in": "r²SCAN", "starting_structure": "a measured one from the Crystallography Open Database", "slab": {"atoms": 20, "thickness_A": 15.3, "surface_cell": {"a": 4.11, "b": 5.91, "gamma": 110.3}}}, "values": {"mean_surface_energy_J_per_m2": 1.69, "work_function_eV": [2.82, 4.79], "mean_tensile_surface_stress_averaged_over_directions_N_per_m": 1.0, "outer_atoms_move_out_from_slab_middle_A": [{"Y": -0.28}, {"Rh": -0.26}]}, "ground_state": {"method": "r²SCAN", "program": "dft", "energy_above_hull_meV_per_atom": 0, "magnetic_order": "none"}, "notes_on_the_results": {"notes": ["Another cut of this face gives 1.69 J/m²."]}, "run_times": {"this_property": ["The learned potential PET-OMat, first guess at the structure, which DFT may not use (5 atoms): 10 s on 4 vCPUs (AMD EPYC).", "The learned potential PET-OMat, screening and relaxations of candidate slabs, 3 runs (at most 112 atoms): from 29 s (1 face) to 2.4 min (13 faces) on 16 vCPUs (AMD EPYC), summing to 3.7 min.", "r²SCAN relaxation in a fixed cell, 5 runs (cell with vacuum): from 16 s (15 atoms, 81 k-points, 5 steps) to 68 s (40 atoms, 36 k-points, 6 steps) on 16 vCPUs (AMD EPYC), summing to 3.8 min.", "r²SCAN single point, 4 runs: from 32 s (5 atoms, 2,548 k-points) to 68 s (5 atoms, 2,450 k-points) on 4 vCPUs (AMD EPYC), summing to 3.2 min.", "r²SCAN single point, 6 runs: from 24 s (10 atoms, 1,190 k-points) to 70 s (30 atoms, 98 k-points, cell with vacuum) on 16 vCPUs (AMD EPYC), summing to 5.1 min.", "Together these used 3.6 vCPU-hours.", "These runs were for 5 cuts of its faces together."]}}